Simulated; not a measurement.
{"formula": "K2PuSnBr8", "space_group": "P2/m", "property": "relaxed structure and formation energy", "method": {"name": "r²SCAN+U (U = 1 eV on Pu)", "program": "dft", "known_error": "On 18 oxides and halides of Np and Pu in our tests, each left out of the fit of its elements' energies, it missed measured formation enthalpies by 0.04 eV per atom on average, but, partly against estimated enthalpies, it put some halides 0.05 to 0.27 too low."}, "notes": ["A learned potential took the relaxation's first steps, and DFT finished it. No distortion of lower symmetry was looked for, except any that an order of spins or orbitals brings, so the crystal may be unstable against one.", "The values with spin–orbit coupling rest on a further run, with no atom moved and the spins started along c. All the others leave it out.", "The hull is built from a list of measured and predicted phases of these elements, in the same method. Most of those were relaxed by a learned potential and then loosely by DFT, which in a few left the potential's cell as it was.", "The energies of the metals with a U, and of O₂, F₂ and Cl₂, each have a shift that is fitted to measured formation enthalpies.", "The density takes Pu's mass number as 244.", "A label such as Br1 counts that element's sites, in the structure's order.", "The formation energy is relative to bcc K, Pu's fitted energy, grey Sn and solid Br₂.", "Our list of phases has no other structure of this formula, so none was compared.", "The moments on plutonium are the spins alone, without the orbital moment, which opposes the spin and is usually as large or larger. The real moments on plutonium, and their order, may be quite different, or they may vanish. With five 5f electrons plutonium's real moment is about 1 μB at most, and with six it is zero, so a larger spin here doesn't mean a larger real moment.", "Plutonium has no stable isotope, so this crystal is radioactive.", "Its gap is called direct or indirect in the zone of the magnetic cell, which is twice as large as the crystal's primitive cell and folds its bands.", "The formation energy isn't corrected for spin–orbit coupling.", "In our tests on NpO₂ and PuO₂, the gap in r²SCAN+U was 0.9 to 1.4 eV too narrow (against the measured gaps in McCleskey et al., J. Appl. Phys. 113, 013515, 2013).", "r²SCAN+U can choose the wrong magnetic order, or give one to a crystal that really has none."], "caution": "Some of these results are doubtful; see the notes after them.", "values": {"formation_energy_eV_per_atom": -1.529, "energy_above_hull_meV_per_atom": 97, "band_gap_eV": 0.09, "gap_is_direct": false, "least_direct_gap_eV": 0.39, "density_g_per_cm3": 3.95, "volume_Å3_per_atom": 37.82, "magnetic_order": "antiferromagnetic", "kind_of_order_is_decided_in_this_method": false, "net_moment_μB_per_formula_unit": 0.0, "band_gap_with_spin_orbit_eV": 0.07, "dimensions_of_bonding": 3, "is_polar": false, "nearest_neighbours_Å": {"Sn–Br": 2.71, "Pu–Br": 2.82, "K–Br": 3.18}, "neighbours": {"K": "6 Br (2 at 3.18, 2 at 3.23 and 2 at 3.40 Å) [KBr₆ octahedron, angles 87 to 95°]", "Pu": "6 Br (2 at 2.82 and 4 at 2.95 Å) [PuBr₆ octahedron, angles 80 to 100°]", "Sn": "6 Br (2 at 2.71 and 4 at 2.86 Å) [SnBr₆ octahedron, angles 83 to 97°]", "Br1": "1 Pu at 2.82 Å and 2 K at 3.18 Å", "Br2": "1 Sn at 2.71 Å and 2 K at 3.23 Å", "Br3": "1 Sn at 2.86 Å, 1 Pu at 2.95 Å and 1 K at 3.40 Å"}, "lowest_mixture_of_other_formulas": [{"formula": "K2SnBr6", "space_group": "P2_1/c", "share_of_atoms": 0.375, "formation_energy_eV_per_atom": -1.366, "structure_is_from": "the Materials Project"}, {"formula": "K2PuBr5", "space_group": "Pnma", "share_of_atoms": 0.333, "formation_energy_eV_per_atom": -2.038, "structure_is_by_analogy": true}, {"formula": "PuBr3", "space_group": "C2/m", "share_of_atoms": 0.167, "formation_energy_eV_per_atom": -1.983, "structure_is_from": "the Materials Project"}, {"formula": "SnBr2", "space_group": "Pnma", "share_of_atoms": 0.125, "formation_energy_eV_per_atom": -0.831, "structure_is_from": "the Materials Project"}], "energy_above_that_mixture_meV_per_atom": 97}, "structure": {"cell": {"a": 7.011, "b": 8.834, "c": 7.335, "beta": 92.62}, "sites": [["K", "2i", 0, 0.2536, 0], ["Pu", "1g", 0.5, 0, 0.5], ["Sn", "1h", 0.5, 0.5, 0.5], ["Br", "2m", 0.2757, 0, 0.1714], ["Br", "2n", 0.2922, 0.5, 0.18], ["Br", "4o", 0.2735, 0.2567, 0.6294]], "relaxed_in": "r²SCAN+U (U = 1 eV on Pu)", "before_relaxation": {"source": "a calculated one from the Alexandria database", "space_group": "P2/m", "cell": {"a": 7.039, "b": 9.061, "c": 7.546, "beta": 92.92}, "sites": [["K", "2i", 0, 0.2528, 0], ["Pu", "1g", 0.5, 0, 0.5], ["Sn", "1h", 0.5, 0.5, 0.5], ["Br", "2m", 0.2845, 0, 0.1838], ["Br", "2n", 0.2688, 0.5, 0.1798], ["Br", "4o", 0.2788, 0.2323, 0.6267]]}}, "notes_on_the_results": {"notes": ["Through its 6 Br, Pu shares edges with 2 Sn. Through its 6 Br, Sn shares edges with 2 Pu. That count leaves out K.", "The magnetic order is undecided, since the lowest states are too close to rank with confidence.", "Occupations of the f shells' natural orbitals, out of 1 for each spin, with U = 1 eV on Pu: Pu, majority 1.00 × 2, 0.99 × 3, 0.09, 0.06 and minority 0.05, 0.04, 0.03, 0.02, 0.01 × 2, 0.00. These 5f orbitals are found without spin–orbit coupling, which would mix them, so the real states are combinations of them.", "The electrons with a U may settle in several states, and this is the lowest that a search found in this cell.", "Spin–orbit coupling changes the gap by at most a third, and on average narrows the direct gaps by under a third of the least one, so the bands are taken not to be inverted by it."]}, "run_times": {"relaxation_and_ground_state": ["The learned potential PET-OMat, first guess at the structure, which DFT may not use (12 atoms): 8 s on 4 vCPUs (AMD EPYC).", "r²SCAN+U single point, 4 runs (spin-polarised): from 55 s (24 atoms, 6 k-points, light settings) to 2.9 min (12 atoms, 24 k-points) on 4 vCPUs (Intel Xeon), summing to 8.8 min.", "r²SCAN+U single point, 13 runs (spin-polarised, light settings): from 26 s (12 atoms, 48 k-points) to 3.7 min (48 atoms, 12 k-points) on 16 vCPUs, summing to 18 min.", "r²SCAN+U search for the lowest filling of the orbitals, 2 runs (spin-polarised, light settings): 4.7 min (12 atoms, 8 k-points) and 5.7 min (24 atoms, 4 k-points) on 4 vCPUs (Intel Xeon).", "r²SCAN+U relaxation, with its SCF unconverged, 2 runs (12 atoms, 90 k-points, spin-polarised): 78 s and 12 min (4 steps) on 16 vCPUs.", "r²SCAN+U relaxation, 4 runs (spin-polarised): from 4.0 min (12 atoms, 200 k-points, 2 steps) to 51 min (12 atoms, 90 k-points, 14 steps) on 16 vCPUs, summing to 73 min.", "r²SCAN+U relaxation (12 atoms, 90 k-points, spin-polarised, 2 steps): 5.8 min on 32 vCPUs (Intel Xeon).", "r²SCAN+U single point with band energies, 3 runs (24 atoms, spin-polarised): from 53 s (32 k-points, bands at 12 k-points) to 8.5 min (108 k-points, bands at 155 k-points) on 16 vCPUs, summing to 17 min.", "r²SCAN+U+SOC single point with band energies (24 atoms, 32 k-points, bands at 12 k-points): 34 min on 16 vCPUs (Intel Xeon).", "r²SCAN+U+SOC single point with band energies (24 atoms, 32 k-points, with a search for the band edges over many further k-points): 59 min on 32 vCPUs (Intel Xeon).", "Together these used 77 vCPU-hours."]}}